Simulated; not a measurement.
{"formula": "Ca3Rh4Ge4", "space_group": "I-43m", "property": "orbital make-up of the electronic states", "method": {"name": "r²SCAN, with Löwdin's projections of the states", "program": "our DFT code", "known_error": "In our tests on 61 crystals, our DFT code and VASP agreed within 0.05 eV on a centre and 1 point on a share nine times in ten, but another choice of orbitals often changes a share by 10 to 60% of itself, and typically moves a centre by 0.1 eV, or by 0.3 for an early metal's d and 0.7 for a metal's p."}, "notes": ["Our DFT code projects the states on free atoms' orbitals, made orthogonal by Löwdin's method, and our own script averages over energy, so counts and shares are approximate.", "A shell's centre is the mean energy of the middle 80% of its filled states, over all its element's atoms, and its marks are the means around their 10% and 90% points. Its count includes its share of the bonds, so a formally empty shell has one too.", "Energies are from the Fermi level, and states are counted down to −12 eV, or −17 for Ge 4s and Ge 4p. A shell may have gaps between its marks, so its centre is a mean and needn't be a level. Weight in a distant band can pull a mark far out, and the centre too.", "Densities of states are of both spins, and are converged to about 5%, except beside narrow peaks and in dips. Those at the Fermi level are averaged over about 0.1 eV, so beside a steep edge they take in its tail.", "The rest of the states lies in shells that aren't named, such as most elements' outer s, or in no orbital, as between the atoms. Most metals' empty p shells aren't projected on, so their neighbours' counts and shares take in part of that weight.", "The empty d shell of Ca is projected on for the shares, and not for the counts.", "The d shell of Ca is wide enough to take in part of the neighbours' states, so its weight at the Fermi level can be too high."], "values": {"filled_shells": {"Rh 4d": {"electrons_per_atom": 8.5, "centre_eV": -2.91, "lower_mark_eV": -4.9, "upper_mark_eV": -1.2}, "Ge 4s": {"electrons_per_atom": 1.5, "centre_eV": -9.15, "lower_mark_eV": -10.0, "upper_mark_eV": -4.9}, "Ge 4p": {"electrons_per_atom": 3.1, "centre_eV": -3.28, "lower_mark_eV": -5.0, "upper_mark_eV": -0.8}}, "states_at_the_fermi_level_per_eV_per_atom": 0.38, "mean_states_per_eV_per_atom_in_ranges_from_the_fermi_level": {"−1.5 to 0 eV": 0.48, "−0.3 to 0 eV": 0.43, "0 to 0.3 eV": 0.31, "0 to 1.5 eV": 0.43}, "shares_at_the_fermi_level_percent": {"Rh 4d": 35, "Ge 4p": 31, "Ca 3d": 19, "Ge 4s": 4, "the rest": 11}, "states_at_the_fermi_level_per_eV_per_atom_of_its_element": {"Ca 3d": 0.27, "Rh 4d": 0.37, "Ge 4s": 0.04, "Ge 4p": 0.33}}, "structure": {"cell": {"a": 7.561}, "sites": [["Ca", "6b", 0, 0.5, 0.5], ["Rh", "8c", 0.1355, 0.1355, 0.1355], ["Ge", "8c", 0.3147, 0.3147, 0.3147]], "relaxed_in": "r²SCAN", "starting_structure": "a calculated one, made by putting other elements into a structure from the Materials Project or the Crystallography Open Database and relaxing it with the learned potential PET-OMat"}, "ground_state": {"method": "r²SCAN", "program": "our DFT code", "energy_above_hull_meV_per_atom": 19, "magnetic_order": "none"}, "notes_on_the_results": {"notes": ["Within 1.5 eV of the Fermi level the density of states, per eV and atom and averaged over about 0.1 eV, is highest (0.76) at +0.80 eV. It stays above half of that from +0.63 to +1.28 eV. Within 1.5 eV of the Fermi level it is lowest (0.17) at −0.85 eV."]}, "run_times": {"this_property": ["Our DFT code, r²SCAN single point with density of states, 2 runs (11 atoms, 7×7×7 k-mesh, 12×12×12 k-mesh for the density of states): 16 to 17 s each on 16 vCPUs (AMD EPYC).", "Of these, the runs added for the analysis of the shells (methods run: r²SCAN) used 4.3 vCPU-minutes.", "Of these, the runs added for the analysis of the Fermi level (methods run: r²SCAN) used 4.5 vCPU-minutes.", "A calculation may also rest on runs that weren't added for it."]}}